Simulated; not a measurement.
{"formula": "Al2CO", "space_group": "Pna2_1", "property": "elastic stiffness", "method": {"name": "r²SCAN, from the stresses under strains of about 1% with the atoms relaxed, at 0 K", "program": "dft", "known_error": "In our tests of r²SCAN on semiconductors and insulators without moments, the bulk modulus was typically 6% from the measured one (167 crystals), and the shear modulus 4%, mostly too high (57)."}, "notes": ["The constants are the independent ones, in Voigt's notation, with x along a and y in the plane of a and b.", "The first three moduli are a polycrystal's, as Hill's means of Reuss's and Voigt's bounds, and they give the sound speeds and the Debye temperature. The hydrostatic bulk modulus is a single crystal's, in the limit of zero pressure. The minimum conductivity is Cahill's estimate of what vibrations alone would carry in the same solid fully disordered, at high temperature, and isn't the crystal's.", "An elastically stable crystal can still have unstable vibrations.", "The remaining notes are on the crystal's structure and ground state.", "The gap in r²SCAN is typically 20 to 30% too narrow, by our tests."], "structure": {"cell": {"a": 5.603, "b": 6.259, "c": 5.073}, "sites": [["Al", "4a", 0.0771, 0.1336, 0], ["Al", "4a", 0.0805, 0.618, 0.0049], ["C", "4a", 0.1015, 0.6236, 0.3842], ["O", "4a", 0.0795, 0.1239, 0.3819]], "relaxed_in": "r²SCAN", "starting_structure": "a calculated one from the Alexandria database"}, "values": {"bulk_modulus_GPa": 165, "shear_modulus_GPa": 92.3, "young_modulus_GPa": 233, "poisson_ratio": 0.26, "elastically_stable": true, "elastic_constants_GPa": {"C11": 320, "C12": 100, "C13": 110, "C22": 312, "C23": 81.2, "C33": 277, "C44": 87.4, "C55": 93.7, "C66": 77.9}, "density_g_per_cm3": 3.06, "hydrostatic_bulk_modulus_GPa": 164, "bulk_modulus_bounds_GPa": [164, 166], "shear_modulus_bounds_GPa": [91.6, 93.0], "universal_anisotropy_index": 0.08, "bulk_over_shear_modulus": 1.79, "young_moduli_along_x_y_z_GPa": [260, 271, 231], "linear_compressibilities_along_x_y_z_per_TPa": [1.68, 2.06, 2.34], "longitudinal_sound_speed_km_per_s": 9.7, "transverse_sound_speed_km_per_s": 5.49, "mean_sound_speed_km_per_s": 6.11, "debye_temperature_K": 814, "minimum_lattice_thermal_conductivity_W_per_m_K": 2.3}, "measured": ["Measured on Al2CO (wurtzite type, P63mc): density 3.09 g/cm³ (X-ray density, x-ray diffraction).", "Measured on Al2CO (wurtzite, P63mc): density 3.09 g/cm³ (X-ray density)."], "ground_state": {"method": "r²SCAN", "program": "dft", "energy_above_hull_meV_per_atom": 82, "magnetic_order": "none"}, "run_times": {"this_property": ["r²SCAN relaxation in a fixed cell for the elastic constants, 7 runs (16 atoms, 120 k-points): from 10 s (1 step) to 19 s (4 steps) on 16 vCPUs, summing to 1.8 min."]}}